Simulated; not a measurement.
{"formula": "RbAgCdCl4", "space_group": "P2_1/m", "property": "relaxed structure and formation energy", "method": {"name": "r²SCAN+rVV10", "program": "dft"}, "notes": ["A learned potential took the relaxation's first steps, and DFT finished it. No distortion of lower symmetry was looked for, except any that an order of spins or orbitals brings, so the crystal may be unstable against one.", "The hull is built from a list of measured and predicted phases of these elements, in the same method. Most of those were relaxed by a learned potential and then loosely by DFT, which in a few left the potential's cell as it was.", "In our tests the cohesive energies of 22 transition metals missed by 0.4 eV per atom on average, and a compound carries its elements' errors in proportion.", "A label such as Cl1 counts that element's sites, in the structure's order.", "The formation energy is relative to bcc Rb, fcc Ag, hcp Cd and Cl₂ molecules.", "Our list of phases has no other structure of this formula, so none was compared.", "r²SCAN+rVV10 puts Cu's and Ag's filled d levels too high, so such a compound's gap is typically 1 to 2 eV too narrow, and can close."], "structure": {"cell": {"a": 6.384, "b": 7.018, "c": 8.86, "beta": 103.9}, "sites": [["Rb", "2e", 0.2226, 0.25, 0.0481], ["Ag", "2e", 0.1581, 0.25, 0.5183], ["Cd", "2e", 0.7523, 0.25, 0.6633], ["Cl", "2e", 0.498, 0.25, 0.4108], ["Cl", "2e", 0.6545, 0.25, 0.9137], ["Cl", "4f", 0.0461, -0.0022, 0.7135]], "relaxed_in": "r²SCAN+rVV10", "before_relaxation": {"source": "a calculated one from the Alexandria database", "space_group": "P2_1/m", "cell": {"a": 6.763, "b": 7.438, "c": 8.921, "beta": 102.87}, "sites": [["Rb", "2e", 0.2315, 0.25, 0.0468], ["Ag", "2e", 0.1344, 0.25, 0.5089], ["Cd", "2e", 0.7443, 0.25, 0.67], ["Cl", "2e", 0.4841, 0.25, 0.4297], ["Cl", "2e", 0.6601, 0.25, 0.9255], ["Cl", "4f", 0.0224, 0.0075, 0.7093]]}}, "values": {"formation_energy_eV_per_atom": -1.415, "energy_above_hull_meV_per_atom": 84, "cohesive_energy_eV_per_atom": 2.93, "band_gap_eV": 2.79, "gap_is_direct": false, "least_direct_gap_eV": 2.81, "density_g_per_cm3": 3.86, "volume_Å3_per_atom": 27.52, "magnetic_order": "none", "dimensions_of_bonding": 3, "is_polar": false, "nearest_neighbours_Å": {"Cd–Cl": 2.43, "Ag–Cl": 2.57, "Rb–Cl": 3.26}, "neighbours": {"Rb": "9 Cl at 3.26 to 3.59 Å", "Ag": "5 Cl (1 at 2.57, 2 at 2.69 and 2 at 2.77 Å) and 1 Cd at 3.16 Å", "Cd": "4 Cl (1 at 2.43, 1 at 2.44 and 2 at 2.54 Å) and 1 Ag at 3.16 Å [CdCl₄, with angles of 88, 100, 118 and 125°]", "Cl1": "1 Cd at 2.43 Å, 1 Ag at 2.57 Å (Cd–Cl–Ag 96°) and 1 Rb at 3.27 Å", "Cl2": "1 Cd at 2.44 Å and 4 Rb (1 at 3.26, 1 at 3.54 and 2 at 3.59 Å)", "Cl3": "1 Cd at 2.54 Å, 2 Ag at 2.69 and 2.77 Å and 2 Rb at 3.40 and 3.49 Å"}, "shortest_distances_of_other_pairs_Å": {"Rb–Cd": 3.96}, "lowest_mixture_of_other_formulas": [{"formula": "RbCdCl3", "space_group": "Pnma", "share_of_atoms": 0.714, "formation_energy_eV_per_atom": -1.829, "structure_is_from": "the Materials Project"}, {"formula": "AgCl", "space_group": "Fm-3m", "share_of_atoms": 0.286, "formation_energy_eV_per_atom": -0.673, "structure_is_from": "the Materials Project"}], "energy_above_that_mixture_meV_per_atom": 84}, "notes_on_the_results": {"notes": ["Through its 5 Cl, Ag shares edges with 2 Ag and 1 Cd, and corners with 3 Cd. Through its 4 Cl, Cd shares an edge with 1 Ag, and corners with 3 Ag. That count leaves out Rb.", "No moments survive from a start with parallel spins.", "The band gap is indirect, from the zone-boundary point k = (0, 0, 0.5) to Γ. The least direct gap lies at Γ. Here k is in the reciprocal axes of the conventional cell."], "on_the_method": {"known_error": "On compounds with a large volume per atom in our tests, it missed measured formation enthalpies by 0.06 eV per atom and volumes by 1.7% on average. Its competing phases and elements may have used any of our builds. Put on one zero, their energies agreed within 0.13 meV per atom in nine of ten, but about one magnetic run in fifty ended in another state."}}, "run_times": {"relaxation_and_ground_state": ["The learned potential PET-MAD, first guess at the structure, which DFT may not use (14 atoms): 8 s on 4 vCPUs (AMD EPYC).", "r²SCAN+rVV10 single point (14 atoms, 24 k-points, spin-polarised): 34 s on 4 vCPUs (Intel Xeon).", "r²SCAN+rVV10 single point (14 atoms, 96 k-points): 11 s on 16 vCPUs (Intel Xeon).", "r²SCAN+rVV10 relaxation (14 atoms, 24 k-points, 6 steps): 14 s on 16 vCPUs (Intel Xeon).", "r²SCAN+rVV10 single point with band energies, 2 runs (14 atoms, 24 k-points): 6 s (bands at 85 k-points) and 12 s (bands at 35 k-points) on 16 vCPUs.", "Together these used 14 vCPU-minutes."]}}